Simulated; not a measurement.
{"formula": "TmVO3", "space_group": "Pnma", "property": "lattice thermal conductivity", "of": {"temperature_K": 300}, "method": {"name": "the phonons' Boltzmann equation with three-phonon, four-phonon and isotope scattering but none by spins, and wave-like tunnelling between branches, on forces from r²SCAN+U", "program": "Our DFT code, phono3py 4.13 and FourPhonon 1.3, with our own scripts for the force constants", "known_error": "In our test of r²SCAN near 300 K on 44 crystals that are bonded in three dimensions, it lay typically 13% above single crystals' measured values and 50% above polycrystals', and one in ten was off by a factor of 2. None of those was a metal or a magnet, or held hydrogen."}, "notes": ["The crystal is taken as perfectly ordered, and any mixing of its elements on one kind of site, as in a solid solution, would usually lower the conductivity, and greatly if their masses differ widely.", "The conductivity is a mean over directions, for the perfect lattice as it is at 0 K, whether or not that survives to this temperature.", "The force constants were fitted to the forces in 70 randomly displaced supercells, with Born charges found by perturbation theory in our DFT code with PBEsol+U, on the crystal as relaxed in that, with a U of 2.4 eV on V.", "The forces are those of the antiferromagnetic state that was calculated, at 0 K. Heat that the spins carry is left out, and so is their scattering of phonons. That scattering would lower the lattice's part, above all where the spins are disordered. In our test at 300 K, MnF₂, MnO and MnTe, and NiO and Fe₂O₃ with a U, came out at 0.7 to 1.4 times their measured conductivities, but Cr₂O₃ at 3.4 times.", "The strongest bonds set the cubic forces' share, which says little of a loosely held atom.", "The carriers' medians are weighted by the heat that each mode carries, and that of the free path needn't be the product of the other two. These medians follow whichever modes still carry the heat, so more scattering can raise them.", "Branches are counted from the lowest at each wavevector.", "The phonons' mesh has 315 wavevectors, and a listed mode's share of the heat is that of all its equivalent wavevectors together. The modes nearest Γ also stand for the longer waves that the mesh misses, so their shares, and those of the lowest frequencies, depend on the mesh.", "Tunnelling between branches is in the conductivity, and is left out of the shares of the heat and of the medians.", "The 4f levels of Tm, which scatter phonons and hold heat in a real crystal, are left out.", "An element's sites are numbered in the order in which the structure lists them.", "The heat capacity and the diffusivity too are the vibrations' alone.", "Wavevectors q are in the reciprocal axes of the conventional cell.", "Our tests of these vibrations against measurement had no crystal with a partly filled 4f shell in the core.", "The remaining notes are on the crystal's structure and ground state.", "Tm is calculated as trivalent, with its 4f electrons held in the core, so their moment and levels are left out. Its PAW file is pslibrary's, regenerated with an added f projector that was set by agreement with VASP.", "Tm's empty 4f level may really lie below the conduction band, and narrow the gap.", "In our tests on oxides, the gap in r²SCAN with a U missed measured ones by 0.5 eV on average, and was about as often too wide as too narrow.", "r²SCAN+U can choose the wrong magnetic order, or give one to a crystal that really has none."], "values": {"conductivity_W_per_m_K": 6.1, "conductivity_by_axis_W_per_m_K": {"a": 6.7, "b": 5.6, "c": 6.0}, "isotopically_pure_conductivity_W_per_m_K": 6.1, "conductivity_in_100_nm_grains_W_per_m_K": 3.9, "conductivity_by_axis_within_one_100_nm_grain_W_per_m_K": {"a": 4.0, "b": 3.9, "c": 3.9}, "frequency_below_which_heat_is_carried_in_100_nm_grains_cm-1": {"50%": 77, "90%": 321}, "percent_of_heat_by_the_lowest_three_branches_in_100_nm_grains": 55, "lattice_thermal_diffusivity_mm2_per_s": 2.1, "isochoric_heat_capacity_MJ_per_m3_K": 2.96, "heat_carriers": {"median_free_path_nm": 53, "median_speed_km_per_s": 2.8, "median_lifetime_ps": 16, "percent_of_heat_capacity_that_carries_half_the_heat": 0.46}, "frequency_below_which_heat_is_carried_cm-1": {"50%": 60, "90%": 273}, "percent_of_heat_by_frequency_cm-1": {"0 to 50": 33, "50 to 100": 43, "100 to 150": 5, "150 to 200": 2, "200 to 250": 5, "250 to 300": 5, "300 to 350": 2, "350 to 400": 2, "over 400": 4}, "percent_of_heat_by_branch": {"1": 20, "2": 23, "3": 27, "4": 4, "5": 1, "6": 0, "7 to 60": 24}, "modes_that_carry_the_most_heat": [{"branch": 3, "at": "q = (1/7, 0, 0)", "equivalent_wavevectors": 2, "frequency_cm-1": 57, "speed_km_per_s": 6.3, "lifetime_ps": 44, "percent_of_heat": 7.3}, {"branch": 3, "at": "q = (0, 0, 1/9)", "equivalent_wavevectors": 2, "frequency_cm-1": 44, "speed_km_per_s": 5.9, "lifetime_ps": 54, "percent_of_heat": 6.1}, {"branch": 3, "at": "q = (0, 1/5, 1/9)", "equivalent_wavevectors": 4, "frequency_cm-1": 65, "speed_km_per_s": 4.9, "lifetime_ps": 22, "percent_of_heat": 3.7}, {"branch": 3, "at": "q = (1/7, 1/5, 0)", "equivalent_wavevectors": 4, "frequency_cm-1": 77, "speed_km_per_s": 5.0, "lifetime_ps": 20, "percent_of_heat": 3.5}, {"branch": 1, "at": "q = (1/7, 0, 1/9)", "equivalent_wavevectors": 4, "frequency_cm-1": 35, "speed_km_per_s": 3.0, "lifetime_ps": 56, "percent_of_heat": 3.5}, {"branch": 3, "at": "q = (1/7, 0, 1/9)", "equivalent_wavevectors": 4, "frequency_cm-1": 69, "speed_km_per_s": 5.5, "lifetime_ps": 13, "percent_of_heat": 2.7}, {"branch": 1, "at": "q = (0, 1/5, 0)", "equivalent_wavevectors": 2, "frequency_cm-1": 28, "speed_km_per_s": 3.0, "lifetime_ps": 62, "percent_of_heat": 2.5}, {"branch": 3, "at": "q = (0, 1/5, 0)", "equivalent_wavevectors": 2, "frequency_cm-1": 52, "speed_km_per_s": 5.1, "lifetime_ps": 22, "percent_of_heat": 2.5}], "heat_capacity_weighted_anharmonic_linewidth_percent_of_frequency": 2.0, "cubic_forces_at_classical_thermal_displacements_percent_of_harmonic": 15, "four_phonon_percent_of_heat_carrying_phonons_scattering": 7, "tunnelling_percent_of_conductivity": 7}, "structure": {"cell": {"a": 5.566, "b": 7.488, "c": 5.223}, "sites": [["Tm", "4c", 0.0742, 0.25, 0.4745], ["V", "4a", 0, 0, 0], ["O", "4c", 0.4556, 0.25, 0.6237], ["O", "8d", 0.1991, 0.5622, 0.6826]], "relaxed_in": "r²SCAN+U (U = 1 eV on V)", "starting_structure": "a calculated one from the Materials Project"}, "ground_state": {"method": "r²SCAN+U", "program": "our DFT code", "energy_above_hull_meV_per_atom": 0, "magnetic_order_without_4f_moments": "antiferromagnetic"}, "notes_on_the_results": {"notes": ["The conductivity would be 8% higher without four-phonon scattering, and unchanged in the relaxation-time approximation.", "Our own correction for the longest sound waves, which phono3py's mesh samples poorly, gives 17% of the conductivity.", "The grains' walls are taken to scatter every phonon. The conductivity in grains includes 0.46 W/(m K) of tunnelling, which was calculated again with the walls' scattering added to the modes' widths. The values by axis within one grain include tunnelling.", "Tunnelling isn't calculated again for the mean values without four-phonon scattering and with one isotope of each element, but is held at 0.46 W/(m K).", "By the fitted force constants, the lowest optical mode at Γ is 75 cm⁻¹, moving the atoms mostly along b, with 82% of its kinetic energy on Tm and 12% on O (12% on O2); and the lowest mode of the waves that double the cell, at q = (0, 1/2, 0), is 64 cm⁻¹, moving the atoms mostly along c, with 72% of its kinetic energy on Tm, 15% on O (10% on O2) and 13% on V. A mode can be low because its atoms are heavy, so these shares needn't show which atom is held most loosely.", "A separate calculation of its harmonic spectrum, by frozen waves, found no imaginary mode at its own wavevectors."]}, "run_times": {"this_property": ["Drawing of randomly displaced supercells: 2 s on 4 vCPUs (AMD EPYC).", "Our DFT code, r²SCAN+U single point, 74 runs (spin-polarised): from 42 s (60 atoms, 12 k-points) to 8.0 min (100 atoms, 12 k-points) on 16 vCPUs (AMD EPYC), summing to 3.1 h.", "Our DFT code, PBEsol+U single point, 4 runs (20 atoms, spin-polarised): from 13 s (24 k-points, light settings) to 34 s (54 k-points) on 4 vCPUs (AMD EPYC), summing to 97 s.", "Our DFT code, PBEsol+U single point (20 atoms, 200 k-points, spin-polarised): 26 s on 16 vCPUs (AMD EPYC).", "Our DFT code, PBEsol+U search for the lowest filling of the orbitals, 2 runs (20 atoms, 18 k-points, spin-polarised, light settings): 14 to 90 s each on 4 vCPUs (AMD EPYC).", "Our DFT code, PBEsol+U relaxation (20 atoms, 54 k-points, spin-polarised, 7 steps): 58 s on 16 vCPUs (AMD EPYC).", "Our DFT code, PBEsol+U single point with band energies, 3 runs (20 atoms, 200 k-points, spin-polarised): from 28 s (bands at 42 k-points) to 37 s (bands at 101 k-points) on 16 vCPUs (AMD EPYC), summing to 93 s.", "Our DFT code, PBEsol+U DFPT permittivity and Born charges with their ground state (20 atoms, 96 k-points, 384-point k-mesh for the field's response in a reduced basis, spin-polarised): 6.4 min on 16 vCPUs (AMD EPYC).", "phono3py and FourPhonon, phonon Boltzmann transport with three-phonon scattering and randomly sampled four-phonon processes, after a fit of force constants to given forces (20 atoms, 315 three-phonon q-points): 4.1 min on 16 vCPUs (Intel Xeon).", "Together these used 54 vCPU-hours."]}}